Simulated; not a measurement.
{"formula": "K(NH3)2NH2", "space_group": "C222_1", "property": "band gap", "method": {"name": "HSE06, without phonons or spin–orbit coupling, but for the values that name the coupling", "program": "dft"}, "notes": ["HSE06's band edges were sought on its k-mesh, at points where the ground state's bands lie at or near their edges, and where its own levels pointed to a narrower gap. So a place that symmetry doesn't fix is usually taken from those bands, and is only rough.", "Coordinates of k are in the reciprocal axes of the conventional cell."], "values": {"band_gap_eV": 4.01, "gap_type": "indirect", "valence_top_at": "near k = (0.5, 0, 0)", "conduction_bottom_at": "Γ", "least_direct_gap_eV": 4.04, "least_direct_gap_at": "Γ", "band_gap_with_spin_orbit_eV": 4.01}, "structure": {"cell": {"a": 6.699, "b": 9.759, "c": 6.514}, "sites": [["K", "4b", 0, 0.0619, 0.25], ["N", "4a", 0.6783, 0, 0], ["N", "8c", 0.2307, 0.1799, 0.912], ["H", "8c", 0.0818, 0.4968, 0.8783], ["H", "8c", 0.1314, 0.3426, 0.4695], ["H", "8c", 0.2072, 0.2829, 0.9378], ["H", "8c", 0.2438, 0.1649, 0.7574]], "relaxed_in": "r²SCAN+rVV10", "starting_structure": "a calculated one from the Materials Project"}, "ground_state": {"method": "r²SCAN+rVV10", "program": "dft", "energy_above_hull_meV_per_atom": 0, "band_gap_eV": 3.0, "magnetic_order": "none"}, "notes_on_the_results": {"notes": ["Spin–orbit coupling doesn't change the gap in r²SCAN on this structure, and so is taken not to change HSE06's."], "on_the_method": {"known_error": "In our tests on crystals other than halides to which it gave 4 to 6 eV, HSE06 missed 14 measured band gaps by 0.4 eV on average, nearly always too narrow, and 28 edges of absorption by as much, either way."}}, "run_times": {"this_property": ["HSE06 single point with band energies (24 atoms, 36 k-points, bands at 4 k-points): 18 s on 16 vCPUs (AMD EPYC).", "r²SCAN single point, 2 runs (24 atoms): 7 s (48 k-points) and 18 s (192 k-points) on 4 vCPUs (AMD EPYC).", "r²SCAN single point with band energies (24 atoms, 48 k-points, bands at 71 k-points): 11 s on 16 vCPUs (AMD EPYC).", "r²SCAN single point with band energies (24 atoms, 48 k-points, bands at 22 k-points): 9 s on 4 vCPUs (AMD EPYC).", "r²SCAN+SOC single point with band energies (24 atoms, 48 k-points, with a search for the band edges over many further k-points): 23 s on 16 vCPUs (AMD EPYC).", "Together these used 16 vCPU-minutes.", "Of these, the runs added for a study of the band edges with spin–orbit coupling (methods run: r²SCAN, r²SCAN+SOC) used 11 vCPU-minutes.", "A calculation may also rest on runs that weren't added for it."]}}